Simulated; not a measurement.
{"series": "GaN with 1 Li on cation sites and 2 X on cation sites, in a cell of 48 formula units, stress-free", "what_changes": "the element X", "about": "These values are gathered from the members' own records, and the series may have further members that aren't given here. A pair of members is compared in the methods that have both. The methods disagree on it if two put it in opposite orders, each by more than any stated margin, and it's otherwise too close to tell if one is within that margin. Signs are counted likewise. A percentage is null where the mean size is within the margin. Agreement between methods doesn't show that they're right.", "quantities": [{"quantity": "the rock salt phase's energy over the wurtzite phase's, in meV per formula unit", "methods_and_checks": ["DFT, from structures that the learned potential PET-MAD proposed. Each semilocal functional has its own relaxations, and any other method is a single point on those of r²SCAN+rVV10. Rock salt's cations are always quasi-random. The nearest checks against measurements follow, for r²SCAN+rVV10. The dopant's share past which rock salt is lower than wurtzite, against where it first appears in films: 33% off on 4 values (mark 25%). This missed our marks. It's 49% against 35 to 40% in AlScN, 37% against 58% in ZnMgO, and 19% against 30% in AlCrN."], "members": [{"member": "Ti", "r²SCAN+rVV10": 782.8, "r²SCAN": 838.0, "PBEsol": 751.5, "LDA": 765.5, "HSE06": 846.5}, {"member": "Zr", "r²SCAN+rVV10": 771.3, "r²SCAN": 826.2, "PBEsol": 738.1, "LDA": 752.9, "HSE06": 832.2}, {"member": "Hf", "r²SCAN+rVV10": 771.2, "r²SCAN": 826.5, "PBEsol": 740.0, "LDA": 755.4, "HSE06": 832.4}, {"member": "Si", "r²SCAN+rVV10": 851.7, "r²SCAN": 905.5, "PBEsol": 811.4, "LDA": 829.1, "HSE06": 909.6}], "agreement": {"margin": 2.0, "all methods": {"on_each_member's_sign": {"agree": 4, "disagree": 0}, "on_each_pair's_order": {"agree": 5, "disagree": 0, "too_close_to_tell": 1}}, "r²SCAN against r²SCAN+rVV10": {"on_each_member's_sign": {"agree": 4, "disagree": 0}, "on_each_pair's_order": {"agree": 5, "disagree": 0, "too_close_to_tell": 1}, "mean_difference": 54.8, "mean_absolute_difference_as_percent_of_the_mean_size": 6.9, "mean_absolute_difference_in_changes_between_members_as_percent_of_their_mean_size": 1.9}, "PBEsol against r²SCAN+rVV10": {"on_each_member's_sign": {"agree": 4, "disagree": 0}, "on_each_pair's_order": {"agree": 5, "disagree": 0, "too_close_to_tell": 1}, "mean_difference": -34.0, "mean_absolute_difference_as_percent_of_the_mean_size": 4.3, "mean_absolute_difference_in_changes_between_members_as_percent_of_their_mean_size": 11.5}, "LDA against r²SCAN+rVV10": {"on_each_member's_sign": {"agree": 4, "disagree": 0}, "on_each_pair's_order": {"agree": 5, "disagree": 0, "too_close_to_tell": 1}, "mean_difference": -18.5, "mean_absolute_difference_as_percent_of_the_mean_size": 2.3, "mean_absolute_difference_in_changes_between_members_as_percent_of_their_mean_size": 8.5}, "HSE06 against r²SCAN+rVV10": {"on_each_member's_sign": {"agree": 4, "disagree": 0}, "on_each_pair's_order": {"agree": 5, "disagree": 0, "too_close_to_tell": 1}, "mean_difference": 60.9, "mean_absolute_difference_as_percent_of_the_mean_size": 7.7, "mean_absolute_difference_in_changes_between_members_as_percent_of_their_mean_size": 7.0}}}, {"quantity": "the wurtzite phase's gap, in eV", "methods_and_checks": ["DFT, from structures that the learned potential PET-MAD proposed. Each semilocal functional has its own relaxations, and any other method is a single point on those of r²SCAN+rVV10. The gap counts a defect's level. The nearest checks against measurements follow. The HSE06 gap, against AlScN, AlBN, AlYN and ZnMgO films: 12% off on 13 values (mark 10%); the changes are 39% off; 7 of 8 go the right way. This missed our marks."], "members": [{"member": "Ti", "r²SCAN+rVV10": 2.01, "r²SCAN": 2.0, "PBEsol": 1.54, "LDA": 1.76, "HSE06": 2.91}, {"member": "Zr", "r²SCAN+rVV10": 1.92, "r²SCAN": 1.91, "PBEsol": 1.46, "LDA": 1.67, "HSE06": 2.82}, {"member": "Hf", "r²SCAN+rVV10": 1.91, "r²SCAN": 1.9, "PBEsol": 1.44, "LDA": 1.66, "HSE06": 2.81}, {"member": "Si", "r²SCAN+rVV10": 1.95, "r²SCAN": 1.94, "PBEsol": 1.47, "LDA": 1.7, "HSE06": 2.87}], "agreement": {"margin": 0.03, "all methods": {"on_each_member's_sign": {"agree": 4, "disagree": 0}, "on_each_pair's_order": {"agree": 3, "disagree": 0, "too_close_to_tell": 3}}, "r²SCAN against r²SCAN+rVV10": {"on_each_member's_sign": {"agree": 4, "disagree": 0}, "on_each_pair's_order": {"agree": 4, "disagree": 0, "too_close_to_tell": 2}, "mean_difference": -0.01, "mean_absolute_difference_as_percent_of_the_mean_size": 0.5, "mean_absolute_difference_in_changes_between_members_as_percent_of_their_mean_size": 0.0}, "PBEsol against r²SCAN+rVV10": {"on_each_member's_sign": {"agree": 4, "disagree": 0}, "on_each_pair's_order": {"agree": 3, "disagree": 0, "too_close_to_tell": 3}, "mean_difference": -0.47, "mean_absolute_difference_as_percent_of_the_mean_size": 24.1, "mean_absolute_difference_in_changes_between_members_as_percent_of_their_mean_size": 18.2}, "LDA against r²SCAN+rVV10": {"on_each_member's_sign": {"agree": 4, "disagree": 0}, "on_each_pair's_order": {"agree": 4, "disagree": 0, "too_close_to_tell": 2}, "mean_difference": -0.25, "mean_absolute_difference_as_percent_of_the_mean_size": 12.8, "mean_absolute_difference_in_changes_between_members_as_percent_of_their_mean_size": 0.0}, "HSE06 against r²SCAN+rVV10": {"on_each_member's_sign": {"agree": 4, "disagree": 0}, "on_each_pair's_order": {"agree": 4, "disagree": 0, "too_close_to_tell": 2}, "mean_difference": 0.905, "mean_absolute_difference_as_percent_of_the_mean_size": 46.5, "mean_absolute_difference_in_changes_between_members_as_percent_of_their_mean_size": 18.2}}}, {"quantity": "the barrier to uniform reversal by the layered hexagonal structure, in meV per formula unit", "methods_and_checks": ["DFT, from structures that the learned potential PET-MAD proposed. Each semilocal functional has its own relaxations, and any other method is a single point on those of r²SCAN+rVV10. A barrier is its top over the starting state, so it leaves out the larger climb from any lower structure on the way. Barriers have no measured values. The nearest checks against measurements follow, for r²SCAN+rVV10. The steepest slope of a uniform reversal's energy against its polarisation, in stress-free cells, against alloy films' coercive fields: 4.0 times as large on 9 values (mark 50%). This missed our marks. In clamped AlScN it's 6 times. Films switch by nuclei and moving walls. That slope's relative changes, against those of coercive fields: the changes are 39% off; 12 of 14 go the right way. This met our marks."], "members": [{"member": "Ti", "r²SCAN+rVV10": 418.9, "r²SCAN": 425.2, "PBEsol": 397.4, "LDA": 412.0, "HSE06": 420.8}, {"member": "Zr", "r²SCAN+rVV10": 411.5, "r²SCAN": 417.4, "PBEsol": 390.1, "LDA": 404.9, "HSE06": 411.4}, {"member": "Hf", "r²SCAN+rVV10": 414.1, "r²SCAN": 420.3, "PBEsol": 393.4, "LDA": 408.4, "HSE06": 414.3}, {"member": "Si", "r²SCAN+rVV10": 471.3, "r²SCAN": 477.1, "PBEsol": 446.2, "LDA": 463.1, "HSE06": 471.7}], "agreement": {"margin": 2.0, "all methods": {"on_each_member's_sign": {"agree": 4, "disagree": 0}, "on_each_pair's_order": {"agree": 6, "disagree": 0}}, "r²SCAN against r²SCAN+rVV10": {"on_each_member's_sign": {"agree": 4, "disagree": 0}, "on_each_pair's_order": {"agree": 6, "disagree": 0}, "mean_difference": 6.05, "mean_absolute_difference_as_percent_of_the_mean_size": 1.4, "mean_absolute_difference_in_changes_between_members_as_percent_of_their_mean_size": 1.0}, "PBEsol against r²SCAN+rVV10": {"on_each_member's_sign": {"agree": 4, "disagree": 0}, "on_each_pair's_order": {"agree": 6, "disagree": 0}, "mean_difference": -22.2, "mean_absolute_difference_as_percent_of_the_mean_size": 5.2, "mean_absolute_difference_in_changes_between_members_as_percent_of_their_mean_size": 7.2}, "LDA against r²SCAN+rVV10": {"on_each_member's_sign": {"agree": 4, "disagree": 0}, "on_each_pair's_order": {"agree": 6, "disagree": 0}, "mean_difference": -6.85, "mean_absolute_difference_as_percent_of_the_mean_size": 1.6, "mean_absolute_difference_in_changes_between_members_as_percent_of_their_mean_size": 4.2}, "HSE06 against r²SCAN+rVV10": {"on_each_member's_sign": {"agree": 4, "disagree": 0}, "on_each_pair's_order": {"agree": 6, "disagree": 0}, "mean_difference": 0.6, "mean_absolute_difference_as_percent_of_the_mean_size": 0.2, "mean_absolute_difference_in_changes_between_members_as_percent_of_their_mean_size": 3.4}}}, {"quantity": "the barrier on the lowest free path found, in meV per formula unit", "methods_and_checks": ["DFT, from structures that the learned potential PET-MAD proposed. Each semilocal functional has its own relaxations, and any other method is a single point on those of r²SCAN+rVV10. A barrier is its top over the starting state, so it leaves out the larger climb from any lower structure on the way. On a free path the rows of atoms needn't reverse in step, so its barrier depends on the cell's size. The main method is r²SCAN+rVV10. The other methods have only the saddle that is highest in the main one. Barriers have no measured values. The nearest checks against measurements follow, for r²SCAN+rVV10. The steepest slope of a uniform reversal's energy against its polarisation, in stress-free cells, against alloy films' coercive fields: 4.0 times as large on 9 values (mark 50%). This missed our marks. In clamped AlScN it's 6 times. Films switch by nuclei and moving walls. That slope's relative changes, against those of coercive fields: the changes are 39% off; 12 of 14 go the right way. This met our marks."], "members": [{"member": "Ti", "r²SCAN+rVV10": 111.8, "r²SCAN": 106.0, "PBEsol": 104.5, "LDA": 111.4, "HSE06": 102.5}, {"member": "Zr", "r²SCAN+rVV10": 110.1, "r²SCAN": 104.2, "PBEsol": 103.3, "LDA": 110.5, "HSE06": 100.5}, {"member": "Hf", "r²SCAN+rVV10": 111.0, "r²SCAN": 105.0, "PBEsol": 104.0, "LDA": 111.3, "HSE06": 101.2}, {"member": "Si", "r²SCAN+rVV10": 114.4, "r²SCAN": 109.5, "PBEsol": 106.2, "LDA": 112.7, "HSE06": 106.6}], "agreement": {"margin": 2.0, "all methods": {"on_each_member's_sign": {"agree": 4, "disagree": 0}, "on_each_pair's_order": {"agree": 1, "disagree": 0, "too_close_to_tell": 5}}, "r²SCAN against r²SCAN+rVV10": {"on_each_member's_sign": {"agree": 4, "disagree": 0}, "on_each_pair's_order": {"agree": 3, "disagree": 0, "too_close_to_tell": 3}, "mean_difference": -5.65, "mean_absolute_difference_as_percent_of_the_mean_size": 5.1, "mean_absolute_difference_in_changes_between_members_as_percent_of_their_mean_size": 24.8}, "PBEsol against r²SCAN+rVV10": {"on_each_member's_sign": {"agree": 4, "disagree": 0}, "on_each_pair's_order": {"agree": 2, "disagree": 0, "too_close_to_tell": 4}, "mean_difference": -7.32, "mean_absolute_difference_as_percent_of_the_mean_size": 6.6, "mean_absolute_difference_in_changes_between_members_as_percent_of_their_mean_size": 32.8}, "LDA against r²SCAN+rVV10": {"on_each_member's_sign": {"agree": 4, "disagree": 0}, "on_each_pair's_order": {"agree": 1, "disagree": 0, "too_close_to_tell": 5}, "mean_difference": -0.35, "mean_absolute_difference_as_percent_of_the_mean_size": 0.6, "mean_absolute_difference_in_changes_between_members_as_percent_of_their_mean_size": 51.1}, "HSE06 against r²SCAN+rVV10": {"on_each_member's_sign": {"agree": 4, "disagree": 0}, "on_each_pair's_order": {"agree": 3, "disagree": 0, "too_close_to_tell": 3}, "mean_difference": -9.12, "mean_absolute_difference_as_percent_of_the_mean_size": 8.2, "mean_absolute_difference_in_changes_between_members_as_percent_of_their_mean_size": 46.0}}}, {"quantity": "the polarisation that reverses by the layered hexagonal structure, in μC/cm²", "methods_and_checks": ["DFT, from structures that the learned potential PET-MAD proposed. Each semilocal functional has its own relaxations, and any other method is a single point on those of r²SCAN+rVV10. The nearest checks against measurements follow, for r²SCAN+rVV10. The polarisation, against the remanent one of AlScN, AlBN, AlYN, AlGdN, GaScN and ZnMgO films: 7% off on 15 values (mark 10%); the changes are 37% off; 6 of 6 go the right way. This met our marks."], "members": [{"member": "Ti", "r²SCAN+rVV10": 133.1, "r²SCAN": 132.5, "PBEsol": 132.8, "LDA": 135.6}, {"member": "Zr", "r²SCAN+rVV10": 131.4, "r²SCAN": 130.8, "PBEsol": 131.1, "LDA": 133.8}, {"member": "Hf", "r²SCAN+rVV10": 131.7, "r²SCAN": 131.1, "PBEsol": 131.4, "LDA": 134.1}, {"member": "Si", "r²SCAN+rVV10": 134.9, "r²SCAN": 134.2, "PBEsol": 134.5, "LDA": 137.3}], "agreement": {"margin": 0.3, "all methods": {"on_each_member's_sign": {"agree": 4, "disagree": 0}, "on_each_pair's_order": {"agree": 5, "disagree": 0, "too_close_to_tell": 1}}, "r²SCAN against r²SCAN+rVV10": {"on_each_member's_sign": {"agree": 4, "disagree": 0}, "on_each_pair's_order": {"agree": 5, "disagree": 0, "too_close_to_tell": 1}, "mean_difference": -0.625, "mean_absolute_difference_as_percent_of_the_mean_size": 0.5, "mean_absolute_difference_in_changes_between_members_as_percent_of_their_mean_size": 2.5}, "PBEsol against r²SCAN+rVV10": {"on_each_member's_sign": {"agree": 4, "disagree": 0}, "on_each_pair's_order": {"agree": 5, "disagree": 0, "too_close_to_tell": 1}, "mean_difference": -0.325, "mean_absolute_difference_as_percent_of_the_mean_size": 0.2, "mean_absolute_difference_in_changes_between_members_as_percent_of_their_mean_size": 2.5}, "LDA against r²SCAN+rVV10": {"on_each_member's_sign": {"agree": 4, "disagree": 0}, "on_each_pair's_order": {"agree": 5, "disagree": 0, "too_close_to_tell": 1}, "mean_difference": 2.43, "mean_absolute_difference_as_percent_of_the_mean_size": 1.8, "mean_absolute_difference_in_changes_between_members_as_percent_of_their_mean_size": 2.5}}}]}